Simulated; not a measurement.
{"formula": "YBO3", "space_group": "C2/c", "property": "infrared spectrum", "method": {"name": "r²SCAN, from the harmonic vibrations at Γ and the Born charges", "program": "dft", "known_error": "In our tests of r²SCAN on 200 measured infrared and Raman lines of 41 crystals, half of the frequencies were within 1.6% and nine in ten within 7%, soft ones worst, but no intensity was compared with a measurement."}, "notes": ["By symmetry, the optical modes are 20Ag + 22Bg, seen in Raman spectra alone; and 22Au + 23Bu, seen in infrared spectra alone.", "Only a few kinds of bond are examined in naming a mode's motion, so it may also stretch others.", "The lines are at their harmonic, transverse frequencies. Stability away from Γ wasn't calculated. Intensities are areas, averaged over directions and for a mole of the formula as it's written. A relative one has the largest as 100, and is null where symmetry forbids the line. Brackets give the direction of the field that is absorbed. Only the main shares of the kinetic energy are given.", "The remaining notes are on the crystal's structure and ground state.", "The gap in r²SCAN is typically 20 to 30% too narrow, by our tests."], "values": {"infrared_active_lines": 45, "strongest_line_cm-1": 1008, "its_intensity_km_per_mol": 1233, "total_intensity_km_per_mol": 4721, "highest_polar_longitudinal_frequency_cm-1": 1199, "lines": [{"frequency_cm-1": 116, "symmetry": "Bu (⊥ b)", "relative_intensity": 0, "raman_active": false, "kinetic_energy": "Y 93%"}, {"frequency_cm-1": 119, "symmetry": "Au (∥ b)", "relative_intensity": 0, "raman_active": false, "kinetic_energy": "Y 95%"}, {"frequency_cm-1": 147, "symmetry": "Au (∥ b)", "relative_intensity": 0, "raman_active": false, "kinetic_energy": "Y 82%, O 18%"}, {"frequency_cm-1": 152, "symmetry": "Bg", "relative_intensity": null, "raman_active": true, "kinetic_energy": "Y 83%, O 16%"}, {"frequency_cm-1": 167, "symmetry": "Bu (⊥ b)", "relative_intensity": 0, "raman_active": false, "kinetic_energy": "Y 90%"}, {"frequency_cm-1": 174, "symmetry": "Ag", "relative_intensity": null, "raman_active": true, "kinetic_energy": "Y 92%"}, {"frequency_cm-1": 175, "symmetry": "Au (∥ b)", "relative_intensity": 6, "raman_active": false, "kinetic_energy": "Y 81%"}, {"frequency_cm-1": 178, "symmetry": "Bu (⊥ b)", "relative_intensity": 3, "raman_active": false, "kinetic_energy": "Y 76%, O 21%", "motion": "stretches Y–O"}, {"frequency_cm-1": 180, "symmetry": "Bg", "relative_intensity": null, "raman_active": true, "kinetic_energy": "Y 73%, O 23%", "motion": "stretches Y–O"}, {"frequency_cm-1": 187, "symmetry": "Ag", "relative_intensity": null, "raman_active": true, "kinetic_energy": "Y 90%"}, {"frequency_cm-1": 195, "symmetry": "Bu (⊥ b)", "relative_intensity": 6, "raman_active": false, "kinetic_energy": "Y 78%, O 17%"}, {"frequency_cm-1": 198, "symmetry": "Au (∥ b)", "relative_intensity": 1, "raman_active": false, "kinetic_energy": "Y 92%"}, {"frequency_cm-1": 203, "symmetry": "Ag", "relative_intensity": null, "raman_active": true, "kinetic_energy": "Y 88%"}, {"frequency_cm-1": 206, "symmetry": "Bg", "relative_intensity": null, "raman_active": true, "kinetic_energy": "O 70%, Y 23%", "motion": "turns B₃O₉ groups"}, {"frequency_cm-1": 206, "symmetry": "Bu (⊥ b)", "relative_intensity": 0, "raman_active": false, "kinetic_energy": "O 68%, Y 25%", "motion": "turns B₃O₉ groups"}, {"frequency_cm-1": 207, "symmetry": "Bg", "relative_intensity": null, "raman_active": true, "kinetic_energy": "Y 80%"}, {"frequency_cm-1": 239, "symmetry": "Au (∥ b)", "relative_intensity": 6, "raman_active": false, "kinetic_energy": "O 73%, Y 23%", "motion": "stretches Y–O"}, {"frequency_cm-1": 239, "symmetry": "Bu (⊥ b)", "relative_intensity": 22, "raman_active": false, "kinetic_energy": "O 51%, Y 44%", "motion": "stretches Y–O"}, {"frequency_cm-1": 245, "symmetry": "Au (∥ b)", "relative_intensity": 19, "raman_active": false, "kinetic_energy": "O 49%, Y 46%", "motion": "stretches Y–O"}, {"frequency_cm-1": 252, "symmetry": "Au (∥ b)", "relative_intensity": 0, "raman_active": false, "kinetic_energy": "O 79%, Y 19%", "motion": "stretches Y–O"}, {"frequency_cm-1": 254, "symmetry": "Bu (⊥ b)", "relative_intensity": 8, "raman_active": false, "kinetic_energy": "O 74%, Y 23%"}, {"frequency_cm-1": 259, "symmetry": "Ag", "relative_intensity": null, "raman_active": true, "kinetic_energy": "O 70%, Y 16%", "motion": "shifts B₃O₉ groups"}, {"frequency_cm-1": 260, "symmetry": "Bg", "relative_intensity": null, "raman_active": true, "kinetic_energy": "O 73%, Y 15%", "motion": "shifts B₃O₉ groups"}, {"frequency_cm-1": 267, "symmetry": "Au (∥ b)", "relative_intensity": 0, "raman_active": false, "kinetic_energy": "Y 89%"}, {"frequency_cm-1": 268, "symmetry": "Ag", "relative_intensity": null, "raman_active": true, "kinetic_energy": "O 95%", "motion": "turns B₃O₉ groups"}, {"frequency_cm-1": 268, "symmetry": "Bu (⊥ b)", "relative_intensity": 2, "raman_active": false, "kinetic_energy": "O 92%", "motion": "stretches Y–O"}, {"frequency_cm-1": 269, "symmetry": "Bg", "relative_intensity": null, "raman_active": true, "kinetic_energy": "O 81%", "motion": "bends B₃O₉ groups"}, {"frequency_cm-1": 290, "symmetry": "Bu (⊥ b)", "relative_intensity": 2, "raman_active": false, "kinetic_energy": "O 90%", "motion": "bends B₃O₉ groups"}, {"frequency_cm-1": 296, "symmetry": "Bg", "relative_intensity": null, "raman_active": true, "kinetic_energy": "O 90%", "motion": "turns B₃O₉ groups"}, {"frequency_cm-1": 298, "symmetry": "Ag", "relative_intensity": null, "raman_active": true, "kinetic_energy": "O 92%", "motion": "bends B₃O₉ groups"}, {"frequency_cm-1": 303, "symmetry": "Bg", "relative_intensity": null, "raman_active": true, "kinetic_energy": "O 92%", "motion": "stretches Y–O"}, {"frequency_cm-1": 344, "symmetry": "Bu (⊥ b)", "relative_intensity": 33, "raman_active": false, "kinetic_energy": "O 66%, Y 28%", "motion": "stretches Y–O"}, {"frequency_cm-1": 375, "symmetry": "Bg", "relative_intensity": null, "raman_active": true, "kinetic_energy": "O 80%, B 20%", "motion": "shifts B₃O₉ groups"}, {"frequency_cm-1": 381, "symmetry": "Bu (⊥ b)", "relative_intensity": 1, "raman_active": false, "kinetic_energy": "O 89%", "motion": "bends B₃O₉ groups"}, {"frequency_cm-1": 383, "symmetry": "Ag", "relative_intensity": null, "raman_active": true, "kinetic_energy": "O 93%", "motion": "bends B₃O₉ groups"}, {"frequency_cm-1": 389, "symmetry": "Au (∥ b)", "relative_intensity": 0, "raman_active": false, "kinetic_energy": "O 99%", "motion": "bends B₃O₉ groups"}, {"frequency_cm-1": 396, "symmetry": "Ag", "relative_intensity": null, "raman_active": true, "kinetic_energy": "O 98%", "motion": "bends B₃O₉ groups"}, {"frequency_cm-1": 396, "symmetry": "Bu (⊥ b)", "relative_intensity": 2, "raman_active": false, "kinetic_energy": "O 95%", "motion": "bends B₃O₉ groups"}, {"frequency_cm-1": 400, "symmetry": "Au (∥ b)", "relative_intensity": 2, "raman_active": false, "kinetic_energy": "O 95%", "motion": "bends B₃O₉ groups"}, {"frequency_cm-1": 413, "symmetry": "Bg", "relative_intensity": null, "raman_active": true, "kinetic_energy": "O 98%", "motion": "bends B₃O₉ groups"}, {"frequency_cm-1": 414, "symmetry": "Ag", "relative_intensity": null, "raman_active": true, "kinetic_energy": "O 94%", "motion": "bends B₃O₉ groups"}, {"frequency_cm-1": 420, "symmetry": "Au (∥ b)", "relative_intensity": 0, "raman_active": false, "kinetic_energy": "O 91%", "motion": "bends B₃O₉ groups"}, {"frequency_cm-1": 424, "symmetry": "Bg", "relative_intensity": null, "raman_active": true, "kinetic_energy": "O 87%", "motion": "bends B₃O₉ groups"}, {"frequency_cm-1": 428, "symmetry": "Au (∥ b)", "relative_intensity": 1, "raman_active": false, "kinetic_energy": "O 88%", "motion": "bends B₃O₉ groups"}, {"frequency_cm-1": 431, "symmetry": "Ag", "relative_intensity": null, "raman_active": true, "kinetic_energy": "O 94%", "motion": "bends B₃O₉ groups"}, {"frequency_cm-1": 479, "symmetry": "Au (∥ b)", "relative_intensity": 0, "raman_active": false, "kinetic_energy": "O 92%", "motion": "bends B₃O₉ groups"}, {"frequency_cm-1": 488, "symmetry": "Bu (⊥ b)", "relative_intensity": 0, "raman_active": false, "kinetic_energy": "O 91%", "motion": "bends B₃O₉ groups"}, {"frequency_cm-1": 504, "symmetry": "Bg", "relative_intensity": null, "raman_active": true, "kinetic_energy": "O 95%", "motion": "bends B₃O₉ groups"}, {"frequency_cm-1": 512, "symmetry": "Ag", "relative_intensity": null, "raman_active": true, "kinetic_energy": "O 94%", "motion": "bends B₃O₉ groups"}, {"frequency_cm-1": 564, "symmetry": "Bu (⊥ b)", "relative_intensity": 0, "raman_active": false, "kinetic_energy": "O 88%", "motion": "bends B₃O₉ groups"}, {"frequency_cm-1": 565, "symmetry": "Bg", "relative_intensity": null, "raman_active": true, "kinetic_energy": "O 87%", "motion": "bends B₃O₉ groups"}, {"frequency_cm-1": 570, "symmetry": "Ag", "relative_intensity": null, "raman_active": true, "kinetic_energy": "O 88%", "motion": "bends B₃O₉ groups"}, {"frequency_cm-1": 571, "symmetry": "Au (∥ b)", "relative_intensity": 0, "raman_active": false, "kinetic_energy": "O 87%", "motion": "bends B₃O₉ groups"}, {"frequency_cm-1": 612, "symmetry": "Au (∥ b)", "relative_intensity": 0, "raman_active": false, "kinetic_energy": "O 87%", "motion": "stretches B–O symmetrically"}, {"frequency_cm-1": 619, "symmetry": "Ag", "relative_intensity": null, "raman_active": true, "kinetic_energy": "O 87%", "motion": "stretches B–O symmetrically"}, {"frequency_cm-1": 651, "symmetry": "Au (∥ b)", "relative_intensity": 0, "raman_active": false, "kinetic_energy": "O 89%", "motion": "bends B₃O₉ groups"}, {"frequency_cm-1": 662, "symmetry": "Bg", "relative_intensity": null, "raman_active": true, "kinetic_energy": "O 88%", "motion": "bends B₃O₉ groups"}, {"frequency_cm-1": 678, "symmetry": "Bu (⊥ b)", "relative_intensity": 0, "raman_active": false, "kinetic_energy": "O 84%, B 15%", "motion": "bends B₃O₉ groups"}, {"frequency_cm-1": 684, "symmetry": "Ag", "relative_intensity": null, "raman_active": true, "kinetic_energy": "O 89%", "motion": "bends B₃O₉ groups"}, {"frequency_cm-1": 684, "symmetry": "Bg", "relative_intensity": null, "raman_active": true, "kinetic_energy": "B 72%, O 28%", "motion": "bends B₃O₉ groups"}, {"frequency_cm-1": 685, "symmetry": "Bu (⊥ b)", "relative_intensity": 0, "raman_active": false, "kinetic_energy": "B 68%, O 32%", "motion": "bends B₃O₉ groups"}, {"frequency_cm-1": 707, "symmetry": "Bu (⊥ b)", "relative_intensity": 1, "raman_active": false, "kinetic_energy": "O 94%", "motion": "bends B₃O₉ groups"}, {"frequency_cm-1": 714, "symmetry": "Bg", "relative_intensity": null, "raman_active": true, "kinetic_energy": "O 96%", "motion": "bends B₃O₉ groups"}, {"frequency_cm-1": 720, "symmetry": "Au (∥ b)", "relative_intensity": 0, "raman_active": false, "kinetic_energy": "O 77%, B 21%", "motion": "bends B₃O₉ groups"}, {"frequency_cm-1": 724, "symmetry": "Ag", "relative_intensity": null, "raman_active": true, "kinetic_energy": "O 79%, B 20%", "motion": "bends B₃O₉ groups"}, {"frequency_cm-1": 780, "symmetry": "Bu (⊥ b)", "relative_intensity": 0, "raman_active": false, "kinetic_energy": "O 84%, B 16%", "motion": "stretches B–O antisymmetrically"}, {"frequency_cm-1": 780, "symmetry": "Bg", "relative_intensity": null, "raman_active": true, "kinetic_energy": "O 84%, B 16%", "motion": "stretches B–O antisymmetrically"}, {"frequency_cm-1": 834, "symmetry": "Bu (⊥ b)", "relative_intensity": 69, "raman_active": false, "kinetic_energy": "B 64%, O 36%", "motion": "stretches B–O"}, {"frequency_cm-1": 840, "symmetry": "Bg", "relative_intensity": null, "raman_active": true, "kinetic_energy": "B 65%, O 35%", "motion": "stretches B–O"}, {"frequency_cm-1": 846, "symmetry": "Ag", "relative_intensity": null, "raman_active": true, "kinetic_energy": "B 64%, O 36%", "motion": "stretches B–O"}, {"frequency_cm-1": 846, "symmetry": "Au (∥ b)", "relative_intensity": 68, "raman_active": false, "kinetic_energy": "B 63%, O 36%", "motion": "stretches B–O"}, {"frequency_cm-1": 906, "symmetry": "Bu (⊥ b)", "relative_intensity": 6, "raman_active": false, "kinetic_energy": "O 70%, B 30%", "motion": "stretches B–O"}, {"frequency_cm-1": 908, "symmetry": "Bg", "relative_intensity": null, "raman_active": true, "kinetic_energy": "O 73%, B 27%", "motion": "stretches B–O"}, {"frequency_cm-1": 909, "symmetry": "Au (∥ b)", "relative_intensity": 8, "raman_active": false, "kinetic_energy": "O 68%, B 31%", "motion": "stretches B–O"}, {"frequency_cm-1": 909, "symmetry": "Ag", "relative_intensity": null, "raman_active": true, "kinetic_energy": "O 66%, B 34%", "motion": "stretches B–O"}, {"frequency_cm-1": 985, "symmetry": "Bu (⊥ b)", "relative_intensity": 5, "raman_active": false, "kinetic_energy": "B 63%, O 36%", "motion": "stretches B–O"}, {"frequency_cm-1": 989, "symmetry": "Ag", "relative_intensity": null, "raman_active": true, "kinetic_energy": "B 58%, O 42%", "motion": "stretches B–O"}, {"frequency_cm-1": 1001, "symmetry": "Au (∥ b)", "relative_intensity": 1, "raman_active": false, "kinetic_energy": "B 60%, O 40%", "motion": "stretches B–O"}, {"frequency_cm-1": 1001, "symmetry": "Bg", "relative_intensity": null, "raman_active": true, "kinetic_energy": "B 61%, O 39%", "motion": "stretches B–O"}, {"frequency_cm-1": 1008, "symmetry": "Bu (⊥ b)", "relative_intensity": 100, "raman_active": false, "kinetic_energy": "B 79%, O 20%", "motion": "stretches B–O antisymmetrically"}, {"frequency_cm-1": 1012, "symmetry": "Ag", "relative_intensity": null, "raman_active": true, "kinetic_energy": "B 67%, O 33%", "motion": "stretches B–O"}, {"frequency_cm-1": 1019, "symmetry": "Au (∥ b)", "relative_intensity": 0, "raman_active": false, "kinetic_energy": "B 64%, O 35%", "motion": "stretches B–O"}, {"frequency_cm-1": 1037, "symmetry": "Au (∥ b)", "relative_intensity": 0, "raman_active": false, "kinetic_energy": "B 74%, O 26%", "motion": "stretches B–O antisymmetrically"}, {"frequency_cm-1": 1045, "symmetry": "Ag", "relative_intensity": null, "raman_active": true, "kinetic_energy": "B 71%, O 28%", "motion": "stretches B–O"}, {"frequency_cm-1": 1047, "symmetry": "Bg", "relative_intensity": null, "raman_active": true, "kinetic_energy": "B 78%, O 22%", "motion": "stretches B–O antisymmetrically"}, {"frequency_cm-1": 1052, "symmetry": "Bu (⊥ b)", "relative_intensity": 6, "raman_active": false, "kinetic_energy": "B 78%, O 22%", "motion": "stretches B–O antisymmetrically"}, {"frequency_cm-1": 1204, "symmetry": "Bg", "relative_intensity": null, "raman_active": true, "kinetic_energy": "B 71%, O 29%", "motion": "stretches B–O antisymmetrically"}]}, "structure": {"cell": {"a": 11.325, "b": 6.55, "c": 9.562, "beta": 112.83}, "sites": [["Y", "4c", 0.25, 0.25, 0], ["Y", "8f", 0.0856, 0.2438, 0.4993], ["B", "4e", 0, 0.8235, 0.25], ["B", "8f", 0.1197, 0.4626, 0.2468], ["O", "4e", 0, 0.3662, 0.25], ["O", "8f", 0.0482, 0.0667, 0.8915], ["O", "8f", 0.1078, 0.309, 0.748], ["O", "8f", 0.1256, 0.4083, 0.1029], ["O", "8f", 0.2222, 0.4075, 0.388]], "relaxed_in": "r²SCAN", "starting_structure": "a calculated one from the Open Quantum Materials Database"}, "ground_state": {"method": "r²SCAN", "program": "dft", "energy_above_hull_meV_per_atom": 0, "magnetic_order": "none"}, "notes_on_the_results": {"notes": ["The Born charges, as means over directions and each element's atoms, are 3.79 for Y, 2.48 for B and −2.09 for O. A line's dipole needn't follow from the mean Born charges, since their principal values run from −2.89 to −1.33 for O."]}, "run_times": {"this_property": ["r²SCAN DFPT Γ-point phonons, permittivity and Born charges with their ground state (30 atoms, 30 k-points, further k-points of its own for the field's response): 93 s on 16 vCPUs (Intel Xeon)."]}}